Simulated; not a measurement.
{"formula": "Zr2PtAu", "space_group": "P2_1/m", "property": "Mössbauer parameters", "of": {"nucleus": "197Au"}, "method": {"name": "r²SCAN", "program": "dft", "known_error": "Those of linear gold(I) were 11 to 38% too small, and those of square-planar gold(III) up to 1.9 mm/s off, most of all where the measured one is near zero."}, "notes": ["Spin–orbit coupling is left out, which can move the gradients at and beside Pt and Au. In our tests it moved some heavy elements' by next to nothing, and Bi's in Bi₂Se₃ by over half.", "The line was fitted to shifts from −1.47 to +2.45 mm/s, so one outside that range may be further off."], "structure": {"cell": {"a": 5.544, "b": 4.313, "c": 7.032, "beta": 109.4}, "sites": [["Zr", "2e", 0.2094, 0.25, 0.4341], ["Zr", "2e", 0.226, 0.25, 0.9226], ["Pt", "2e", 0.6773, 0.25, 0.296], ["Au", "2e", 0.6849, 0.25, 0.7923]], "relaxed_in": "r²SCAN", "starting_structure": "a guess, made by putting other elements into another crystal's structure, and relaxing or resizing it with learned potentials"}, "values": {"sites": {"Au": {"isomer_shift_mm_per_s": null, "quadrupole_splitting_mm_per_s": 3.0, "Vzz_1e21_V_per_m2": 27.7, "asymmetry": 0.36, "Vzz_axis": "along c"}}}, "ground_state": {"method": "r²SCAN", "program": "dft", "energy_above_hull_meV_per_atom": 13, "magnetic_order": "none"}, "notes_on_the_results": {"notes": ["The parameters are for atoms at rest. Velocities are for the γ ray of 77.3 keV. The splitting has the sign of eQVzz, for the ground level's tabulated quadrupole moment Q of +547 mb (Stone, IAEA, INDC(NDS)-0833, 2021).", "At Au the isomer shift comes out as +6.53 mm/s.", "By Löwdin's projections in the DFT code, Au's d orbitals hold 9.47 electrons, and dxy + dx²−y² − (dxz + dyz)/2 − dz² is −0.05, with z along the axis of Vzz. These counts move charge from anions to cations, so they compare only between sites with like neighbours, and to about 0.03 electron. A positive imbalance makes Vzz more positive, but uneven p orbitals, which aren't counted, often outweigh it.", "The isomer shift is against a source in Pt, from the density at the nucleus by a straight line that is fitted to the measured shifts of 12 sites. It misses those by nearly a fifth of their range, so the shift isn't given as a value."]}, "run_times": {"this_property": ["r²SCAN single point with electric field gradients (8 atoms, 2,520 k-points): 95 s on 16 vCPUs (Intel Xeon).", "r²SCAN single point with electric field gradients on a coarser k-mesh as a check (8 atoms, 1,188 k-points): 2.7 min on 4 vCPUs (Intel Xeon).", "r²SCAN single point (8 atoms, 560 k-points): 17 s on 16 vCPUs (AMD EPYC).", "Together these used 41 vCPU-minutes."]}}